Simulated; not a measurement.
{"formula": "SmGdO2S", "space_group": "P3m1", "property": "band gap", "method": {"name": "HSE06, without phonons or spin–orbit coupling", "program": "our DFT code", "known_error": "In our tests on crystals other than halides to which it gave 4 to 6 eV, HSE06 missed 14 measured band gaps by 0.4 eV on average, nearly always too narrow, and 28 edges of absorption by as much, either way."}, "notes": ["Whether the gap is direct is judged in the zone of the magnetic cell, which is 4 times as large as the crystal's primitive cell and folds its bands.", "Real 4f levels can lie within the gap, and absorb light below it.", "HSE06 with spin–orbit coupling isn't set up here for magnets.", "The remaining notes are on the crystal's structure and ground state.", "Sm is calculated as trivalent, with its 4f electrons held in the core, so their moment and levels are left out. Its PAW file is pslibrary's, regenerated with an added f projector that was set by agreement with VASP.", "Sm's empty 4f level may really lie below the conduction band, and narrow the gap.", "r²SCAN can choose the wrong magnetic order, or give one to a crystal that really has none."], "structure": {"cell": {"a": 3.877, "c": 6.702}, "sites": [["Sm", "1a", 0, 0, 0], ["Gd", "1b", "1/3", "2/3", 0.4367], ["O", "1a", 0, 0, 0.3496], ["O", "1b", "1/3", "2/3", 0.092], ["S", "1c", "2/3", "1/3", 0.7164]], "relaxed_in": "r²SCAN", "starting_structure": "a calculated one from the Open Quantum Materials Database"}, "values": {"band_gap_eV": 4.03, "gap_type": "indirect", "least_direct_gap_eV": 4.21, "band_gap_with_spin_orbit_eV": null}, "ground_state": {"method": "r²SCAN", "program": "our DFT code", "energy_above_hull_meV_per_atom": 1, "band_gap_eV": 3.28, "magnetic_order_without_the_4f_moments_of_Sm": "antiferromagnetic"}, "run_times": {"this_property": ["Our DFT code, HSE06 single point with band energies (20 atoms, 18 k-points, bands at 5 k-points, spin-polarised): 12 min on 16 vCPUs (Intel Xeon)."]}}